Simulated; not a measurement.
{"material": "amorphous Sn₁₀Te₉₀", "nominal_atomic_percent": {"Sn": 10.0, "Te": 90.0}, "how_its_cells_were_made": "A learned potential (a NEP) cooled 6 melts of about 100 atoms (starting temperature 1200 K) at 0.7 to 2.1 K/ps, under 0.3 GPa, and another, PET-MAD, annealed them. VASP, in r²SCAN+rVV10 without spin, then relaxed each glass's atoms and volume at 0 K. The melts were cooled under a load, which was chosen to bring six trial glasses near their measured densities. So fast a quench leaves more disorder than a real glass has, and the composition may really crystallise or unmix.", "remarks": ["Some of these results are doubtful; see the notes after them."], "cell": "Number 5 of 5. One cell's values scatter about the glass's.", "atoms_in_the_cell": {"Sn": 10, "Te": 90}, "structure": {"method": "A learned potential's quench, last relaxed in r²SCAN+rVV10 by our DFT code.", "cubic_cell_side_angstrom": 15.421, "positions_angstrom": {"Sn": [[8.44, 11.22, 7.72], [9.06, 14.76, 5.85], [9.87, 8.68, 10.79], [2.13, 9.71, 7.38], [5.32, 13.03, 5.82], [3.4, 12.64, 0.96], [1.91, 8.76, 13.91], [0.82, 1.69, 8.04], [10.23, 4.37, 4.6], [2.47, 13.42, 10.22]], "Te": [[11.57, 0.9, 7.75], [15.06, 7.54, 1.37], [8.43, 1.27, 8.14], [12.03, 6.97, 4.31], [5.71, 3.39, 1.47], [4.48, 6.12, 13.99], [14.85, 15.03, 13.86], [14.34, 7.35, 13.86], [8.25, 5.17, 8.33], [12.01, 3.73, 6.81], [13.16, 9.56, 7.5], [13.86, 9.15, 4.52], [13.45, 3.56, 2.18], [11.26, 5.77, 10.64], [1.02, 0.52, 10.83], [11.54, 12.07, 5.05], [8.05, 3.04, 0.14], [3.61, 11.41, 13.68], [5.51, 14.71, 1.0], [0.7, 7.53, 4.58], [7.61, 6.89, 6.23], [3.29, 11.17, 5.01], [0.79, 11.02, 1.54], [6.9, 8.4, 13.54], [14.99, 3.56, 5.48], [12.3, 2.8, 15.12], [10.35, 15.19, 12.02], [6.44, 8.15, 10.79], [9.39, 14.37, 1.29], [0.32, 4.85, 1.27], [6.4, 9.06, 7.4], [5.22, 6.14, 1.27], [0.2, 11.85, 7.16], [14.11, 1.12, 4.44], [2.12, 14.5, 3.52], [5.97, 4.25, 9.71], [14.78, 3.59, 13.46], [2.89, 3.84, 14.08], [7.57, 10.3, 1.14], [3.91, 1.4, 11.06], [7.03, 3.04, 12.91], [0.5, 6.42, 7.24], [5.29, 9.34, 4.21], [7.65, 1.11, 3.83], [3.91, 10.81, 9.63], [8.9, 6.47, 1.75], [10.31, 5.52, 13.2], [4.16, 3.53, 7.71], [2.36, 3.03, 4.81], [4.68, 0.73, 8.33], [13.71, 7.04, 10.83], [5.06, 0.35, 5.28], [7.73, 3.25, 5.73], [10.33, 8.67, 13.68], [0.16, 11.85, 10.93], [14.01, 14.08, 10.59], [10.77, 13.36, 7.74], [2.1, 1.31, 1.85], [10.26, 2.12, 2.82], [4.75, 9.72, 1.49], [12.35, 11.31, 2.28], [8.79, 11.44, 10.98], [11.32, 12.48, 11.45], [7.42, 14.39, 14.51], [6.57, 11.19, 13.71], [2.17, 13.92, 7.41], [15.13, 13.32, 2.66], [0.5, 11.43, 13.99], [8.37, 8.67, 3.38], [11.57, 7.16, 1.48], [9.65, 2.85, 12.09], [1.42, 4.27, 11.51], [4.0, 6.77, 10.58], [12.87, 6.69, 7.4], [3.43, 5.52, 4.31], [7.83, 12.28, 4.82], [11.22, 14.61, 3.84], [12.96, 9.73, 13.98], [13.21, 2.41, 11.42], [1.96, 8.77, 10.92], [3.55, 6.47, 6.93], [8.17, 15.0, 10.41], [5.97, 12.7, 8.54], [12.68, 15.41, 15.4], [14.14, 15.26, 6.95], [4.56, 14.31, 12.02], [14.61, 3.8, 9.46], [12.65, 9.7, 10.44], [2.08, 15.16, 14.97], [10.32, 11.82, 0.49]]}}, "density": {"method": "The volume that VASP's r²SCAN+rVV10 gave after the learned potential's quench.", "known_error": "It was about 4% under the measured density in 32 chalcogenide glasses and films.", "g_per_cm3": 5.74}, "thermal_conductivity": {"method": "Calculated by the harmonic theory of Allen and Feldman, in r²SCAN+rVV10 without spin, by our plane-wave PAW DFT code. That relaxed the cell's atoms again at its volume, to 0.003 eV/Å, and found its force constants by perturbation theory, at 300 eV and Γ. They were interpolated to 4×4×4 wavevectors. The long-ranged forces of the Born charges are left out in this cell, where the filled and empty levels at that k-point, which may be a defect's, lie within 0.5 eV, and the levels there are smeared by 0.05 eV. A mode's diffusivity sums its couplings to the others by the heat flux, and we gave that sum's delta function a Gaussian's standard deviation of 0.25 meV, which is four spacings of the lower half of the modes. The modes have Bose–Einstein statistics, and the structure is frozen at every temperature. Anharmonicity, the long free paths of sound waves, any electrons' heat and a film's interfaces are left out.", "known_error": "It usually reads low, and it failed its check on changes. For about 35 chalcogenide glasses and films at room temperature, it gave a median of about 0.75 of the measured value, and 0.6 to 1.15 for eight in ten. Most bulk selenides read about 0.7, as did Ge₂Sb₂Te₅, the best-measured film, while one laboratory's films and two Te-rich glasses mostly read high. It followed the changes among bulk Ge–Ga–Se glasses, but among like tellurides it did worse than assuming none. Other temperatures are unchecked, and many such glasses soften or crystallise below 600 K.", "cautions": ["Some of these results are doubtful; see the notes after them."], "at_300_k_w_per_m_k": 0.139, "along_x_y_and_z_at_300_k_w_per_m_k": [0.134, 0.149, 0.134], "by_temperature_w_per_m_k": {"100 K": 0.132, "150 K": 0.136, "200 K": 0.138, "250 K": 0.139, "300 K": 0.139, "400 K": 0.139, "500 K": 0.14, "600 K": 0.14}, "notes_on_the_results": {"cautions": ["In this cell, some interpolated modes away from Γ are imaginary, and are left out."]}}, "notes_on_the_results": {"remarks": ["1 of the 6 melts showed Bragg peaks at first, and ended amorphous only when cooled again, faster.", "1 of the 6 melts ended with crystallites or stacked layers, and is left out."]}, "run_times": ["r²SCAN+rVV10 relaxation, perturbation theory and Allen–Feldman sums in our DFT code (100 atoms): 3,543 s on 16 vCPUs (AMD EPYC)."]}